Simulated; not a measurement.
{"formula": "FeAs2O4", "space_group": "P4_2/mbc", "property": "orbital make-up of the electronic states", "method": {"name": "r²SCAN+U (U = 2.5 eV on Fe), with Löwdin's projections of the states", "program": "our DFT code", "known_error": "In our tests on eleven compounds of Cr to Ni, VASP's U, which acts on other orbitals than our DFT code's, gave the d states 1 to 9 points more of the valence edge, in one made the lowest empty state another band's, and moved the d states' centre up by up to 0.4 eV and the anion's p down by up to 0.6 in the five where those were compared, while another choice of orbitals often changes a share by 10 to 60% of itself."}, "notes": ["Our DFT code projects the states on free atoms' orbitals, made orthogonal by Löwdin's method, and our own script averages over energy, so counts and shares are approximate.", "A shell's centre is the mean energy of the middle 80% of its filled states, over all its element's atoms, and its marks are the means around their 10% and 90% points. Its count includes its share of the bonds, so a formally empty shell has one too.", "What a shell has below the lowest energy that is counted, as in the 2s bands of N, O and F, is left out, so its count can be short.", "Energies are from the valence-band top, and states are counted down to −12 eV, or −17 for As 4s. A shell may have gaps between its marks, so its centre is a mean and needn't be a level. Weight in a distant band can pull a mark far out, and the centre too.", "The U lowers the filled states of the shell that it acts on and raises the empty ones, so these figures depend on its size.", "The shares of the highest filled and the lowest empty state are means over any states that are degenerate with them. Those within 0.3 eV can differ, since a flatter band nearby can outweigh that state.", "The rest of the states lies in shells that aren't named, such as most elements' outer s, or in no orbital, as between the atoms. Most metals' empty p shells aren't projected on, so their neighbours' counts and shares take in part of that weight.", "The remaining notes are on the crystal's structure and ground state.", "In our tests on oxides, the gap in r²SCAN with a U missed measured ones by 0.5 eV on average, and was about as often too wide as too narrow.", "r²SCAN+U can choose the wrong magnetic order, or give one to a crystal that really has none."], "caution": "The crystal's structure or ground state is in some doubt; see the notes after the results.", "values": {"filled_shells": {"Fe 3d": {"electrons_per_atom": 6.2, "centre_eV": -3.21, "lower_mark_eV": -6.1, "upper_mark_eV": -0.2}, "As 4s": {"electrons_per_atom": 1.4, "centre_eV": -8.27, "lower_mark_eV": -12.1, "upper_mark_eV": -1.8}, "As 4p": {"electrons_per_atom": 1.7, "centre_eV": -5.0, "lower_mark_eV": -7.4, "upper_mark_eV": -1.6}, "O 2p": {"electrons_per_atom": 4.9, "centre_eV": -4.57, "lower_mark_eV": -8.0, "upper_mark_eV": -1.9}}, "shares_within_0.3_eV_of_the_valence_band_top_percent": {"Fe 3d": 88, "O 2p": 7, "As 4p": 3, "the rest": 1}, "shares_within_0.3_eV_of_the_conduction_band_bottom_percent": {"As 4p": 71, "O 2p": 7, "Fe 3d": 3, "As 4s": 1, "the rest": 18}, "shares_of_the_highest_filled_state_percent": {"Fe 3d": 87, "O 2p": 9, "As 4p": 2, "the rest": 1}, "shares_of_the_lowest_empty_state_percent": {"As 4p": 76, "O 2p": 5, "Fe 3d": 1, "the rest": 18}}, "structure": {"cell": {"a": 8.525, "c": 5.625}, "sites": [["Fe", "4d", 0, 0.5, 0.25], ["As", "8h", 0.1735, 0.1888, 0], ["O", "8g", 0.1845, 0.6845, 0.25], ["O", "8h", 0.1407, 0.3899, 0]], "relaxed_in": "r²SCAN+U (U = 2.5 eV on Fe)", "starting_structure": "a calculated one from the Alexandria database"}, "ground_state": {"method": "r²SCAN+U", "program": "our DFT code", "energy_above_hull_meV_per_atom": 0, "magnetic_order": "antiferromagnetic"}, "notes_on_the_results": {"notes": ["The remaining notes are on the crystal's structure and ground state.", "The electrons with a U may settle in several states, and this is the lowest that a search found in this cell."]}, "run_times": {"this_property": ["Our DFT code, r²SCAN+U single point with density of states (28 atoms, 45 k-points, 490-point k-mesh for the density of states, spin-polarised): 2.2 min on 16 vCPUs (AMD EPYC)."]}}